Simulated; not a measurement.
{"formula": "LaAu4In", "space_group": "F-43m", "property": "Bader charges", "method": {"name": "r²SCAN, with Bader's analysis of the density", "program": "our DFT code", "known_error": "In our tests on over 100 crystals, our DFT code's and VASP's mean charges of an element differed by 0.01 e in the median, and by about 0.3 e at most, in perchlorates, where our DFT code's match a calculation with all the electrons."}, "notes": ["A Bader charge is not an oxidation state: in a salt it's usually smaller, and in an alloy it also counts how the atoms share the space.", "Our own script averages the atoms' charges, and gives any maximum of the density on a bond between two like atoms of a non-metal or metalloid to those atoms.", "Electrons between the atoms, as in an electride, count as an atom's unless the density has a maximum there.", "The values leave out spin–orbit coupling."], "structure": {"cell": {"a": 7.989}, "sites": [["La", "4a", 0, 0, 0], ["Au", "16e", 0.6245, 0.6245, 0.6245], ["In", "4c", 0.25, 0.25, 0.25]], "relaxed_in": "r²SCAN", "starting_structure": "a calculated one from the Alexandria database"}, "values": {"mean_charges_e": {"La": 1.66, "Au": -0.47, "In": 0.22}, "mean_basin_volumes_Å3": {"La": 20.9, "Au": 21.0, "In": 22.7}}, "ground_state": {"method": "r²SCAN", "program": "our DFT code", "energy_above_hull_meV_per_atom": 106, "magnetic_order": "none"}, "run_times": {"this_property": ["Our DFT code, r²SCAN single point with Bader charges (6 atoms, 9×9×9 k-mesh): 15 s on 4 vCPUs (Intel Xeon)."]}}